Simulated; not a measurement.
{"formula": "CuPuSnS3", "space_group": "P2_1/m", "property": "magnetic ground state among collinear orders", "method": {"name": "r²SCAN", "program": "dft", "known_error": "On compounds of Ce, Yb and the actinides in our tests, it told rightly whether a magnet has a net moment or is an antiferromagnet in 29 of 41, and gave moments to 30 of 43 that have no magnetic order."}, "notes": ["The moments are spins alone, and a site's is that within a sphere whose radius is about 0.4 of its atom's shortest bond.", "A label such as S1 counts that element's sites, in the structure's order.", "The values with spin–orbit coupling rest on a further run, with no atom moved and the spins started along c. All the others leave it out. A small change in an actinide's spin doesn't show that the coupling matters little.", "A partly filled 5f shell has several states in r²SCAN, and a calculation can end in one that is up to 0.1 eV per atom above the lowest, with another gap and another ranking of the magnetic orders. An order of the 5f electrons can distort a crystal far more here than it really does: in our tests it strained a cubic one by 3.5%.", "The moments on plutonium are the spins alone, without the orbital moment, which opposes the spin and is usually as large or larger. The real moments on plutonium, and their order, may be quite different, or they may vanish. With five 5f electrons plutonium's real moment is about 1 μB at most, and with six it is zero, so a larger spin here doesn't mean a larger real moment.", "r²SCAN puts the filled 5f levels of plutonium too high and the empty ones too low, so the real gap may be much wider than r²SCAN's.", "With spin–orbit coupling a gap in r²SCAN is usually too narrow, so it needn't be nearer the real one than the gap without."], "caution": "Some of these results are doubtful; see the notes after them.", "values": {"magnetic_order": "ferromagnetic", "kind_of_order_is_decided_in_this_method": false, "net_moment_μB_per_formula_unit": 5.0, "magnetisation_T": 0.42, "site_moments_μB": {"Pu": 4.74, "S1": -0.03, "S2": -0.04}, "with_spin_orbit": {"sizes_of_spin_moments_μB": {"Pu": 4.56}, "net_spin_moment_μB_per_formula_unit": 4.85}, "without_it_on_the_same_k_points": {"sizes_of_spin_moments_μB": {"Pu": 4.74}, "net_spin_moment_μB_per_formula_unit": 5.0}, "list_of_orders_from_another_structure_or_filling": [{"order": "spins opposed in all of the Pu–Pu pairs at 3.95 Å, none at 5.25 Å and half at 6.69 Å", "energy_meV_per_magnetic_atom": -19.4}, {"order": "spins opposed in none of the Pu–Pu pairs at 3.95 Å, half at 5.25 Å and all at 6.69 Å", "energy_meV_per_magnetic_atom": -1.2}, {"order": "parallel spins", "energy_meV_per_magnetic_atom": 0}, {"order": "spins opposed in none of the Pu–Pu pairs at 3.95 Å, half at 5.25 Å and none at 6.69 Å", "energy_meV_per_magnetic_atom": 1.5}]}, "structure": {"cell": {"a": 4.087, "b": 10.574, "c": 6.688, "beta": 107.07}, "sites": [["Cu", "2e", 0.4703, 0.25, 0.9514], ["Pu", "2a", 0, 0, 0], ["Sn", "2e", 0.5942, 0.25, 0.5132], ["S", "2e", 0.0757, 0.25, 0.1482], ["S", "4f", 0.3707, 0.0755, 0.7292]], "relaxed_in": "r²SCAN", "starting_structure": "a calculated one from the Alexandria database"}, "ground_state": {"method": "r²SCAN", "program": "dft", "energy_above_hull_meV_per_atom": 48}, "notes_on_the_results": {"notes": ["By their coarse meshes of k-points, the list's energies can be several meV off.", "The runs in the list of orders had another structure, spin state or filling of the orbitals than the ground state, so their energies don't measure the coupling of its spins.", "The crystal's relaxation began in space group Cmcm with 12 atoms in the primitive cell, and didn't keep that symmetry.", "The magnetic order is undecided, since an order that lay near or below parallel spins in rougher runs has no final run on this structure. The values are for the lowest that has one. The pairs that S bridges at over 140° are Pu–S–Pu at 5.29 Å (141°).", "This is the lowest state found from nine collinear starts. The list's distances and energies, per Pu, are from rougher runs with fewer k-points, on the structure to which parallel spins first relaxed. With the two compared states relaxed and with the full k-points, the best other state lies 6.6 meV per Pu higher. The list leaves out further states, from +1.8 up.", "Parallel spins gain 196 meV per Pu by a distortion that changes the crystal's symmetry, to which an opposed order led. Much of that gain may come from another filling of the f orbitals, and not from the atoms' moves.", "Another order, which lay 1.2 meV per Pu below parallel spins in the rougher runs, has no final run on this state's structure. So their lead may be smaller."]}}